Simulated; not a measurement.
{"formula": "CdMn2(P2O7)2", "space_group": "P-1", "property": "altermagnetism and spin splitting", "method": {"name": "r²SCAN+U (U = 1.7 eV on Mn)", "program": "dft", "known_error": "Its classing of a given order agreed with a second analysis for all 137 antiferromagnets in our tests, so it is as sure as the calculated order and structure."}, "notes": ["The remaining notes are on the crystal's structure and ground state.", "In our tests on oxides, the gap in r²SCAN with a U missed measured ones by 0.5 eV on average, and was about as often too wide as too narrow.", "r²SCAN+U can choose the wrong magnetic order, or give one to a crystal that really has none."], "values": {"is_altermagnet": false, "largest_spin_moment_within_a_sphere_μB": 3.31}, "structure": {"cell": {"a": 4.757, "b": 7.078, "c": 7.863, "alpha": 85.93, "beta": 85.97, "gamma": 70.81}, "sites": [["Cd", "1a", 0, 0, 0], ["Mn", "1b", 0, 0, 0.5], ["Mn", "1e", 0.5, 0.5, 0], ["P", "2i", 0.0336, 0.3818, 0.2434], ["P", "2i", 0.4027, 0.2044, 0.7247], ["O", "2i", 0.0875, 0.2125, 0.375], ["O", "2i", 0.1, 0.6617, 0.9166], ["O", "2i", 0.2027, 0.0737, 0.7414], ["O", "2i", 0.1989, 0.4298, 0.6747], ["O", "2i", 0.3224, 0.427, 0.2017], ["O", "2i", 0.3778, 0.832, 0.4278], ["O", "2i", 0.4612, 0.7908, 0.1057]], "relaxed_in": "r²SCAN+U (U = 1.7 eV on Mn)", "starting_structure": "a guess, made by putting other elements into another crystal's structure, and relaxing or resizing it with learned potentials"}, "ground_state": {"method": "r²SCAN+U", "program": "dft", "energy_above_hull_meV_per_atom": 0, "magnetic_order": "antiferromagnetic"}, "notes_on_the_results": {"notes": ["In the calculated order, spins are parallel out to 5.24 Å, and opposed in all of the Mn1–Mn2 pairs at 5.36 Å and in none at 5.99 Å. An element's sites are numbered as they come in the structure. The real crystal's pattern can be another.", "It isn't an altermagnet, since a translation takes one spin's atoms to the other's, which makes the two spins' bands the same at every k-point. None of the orders that were searched is one."]}}